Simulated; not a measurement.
{"formula": "AgCrTe2", "space_group": "R3m", "property": "quasiparticle band gap", "method": {"name": "G₀W₀ from HSE06, without phonons or spin–orbit coupling, but for the values that name the coupling", "program": "VASP 6.6.1", "known_error": "In our tests on 15 magnetic insulators of 3d metals, G₀W₀ from HSE06 was within 0.45 eV of the measured gap, mostly an optical one, in five of divalent manganese, and 0.8 to 1.8 eV too wide in the others, but in one more, which r²SCAN leaves nearly without a gap, it was 1.1 eV too narrow."}, "notes": ["Whether the gap is direct is judged in the zone of the magnetic cell, which is twice as large as the crystal's primitive cell and folds its bands.", "HSE06 can open a false gap in a magnetic chalcogenide, pnictide or intermetallic compound of V, Cr, Fe, Co or Ni that is really a metal, or make a real gap far too wide: in one of our tests three times the measured one.", "VASP gives the quasiparticle levels, in the ground state's magnetic order, and our own scripts extrapolate them in k-points and basis and interpolate them between k-points.", "The remaining notes are on the crystal's structure and ground state.", "r²SCAN+rVV10 can choose the wrong magnetic order, or give one to a crystal that really has none."], "caution": "The crystal's structure or ground state is in some doubt; see the notes after the results.", "values": {"band_gap_eV": 0.76, "gap_type": "indirect", "least_direct_gap_eV": 1.43, "numerical_error_eV": 0.17, "band_gap_with_spin_orbit_eV": 0.46, "band_gap_in_HSE06_eV": 0.47, "quasiparticle_weight_at_valence_top": 0.78, "quasiparticle_weight_at_conduction_bottom": 0.72}, "structure": {"cell": {"a": 4.055, "c": 21.771}, "sites": [["Ag", "3a", 0, 0, 0], ["Cr", "3a", 0, 0, 0.1455], ["Te", "3a", 0, 0, 0.4091], ["Te", "3a", 0, 0, 0.877]], "relaxed_in": "r²SCAN+rVV10", "starting_structure": "a calculated one from the Materials Project"}, "ground_state": {"method": "r²SCAN+rVV10", "program": "our DFT code", "energy_above_hull_meV_per_atom": 39, "band_gap_eV": 0.19, "band_gap_with_spin_orbit_eV": 0.0, "magnetic_order": "antiferromagnetic"}, "notes_on_the_results": {"notes": ["By their charge within the atoms' spheres, at the nearest k-points that were calculated, the states at the top are 37% Te p, and those at the bottom 45% Cr d. At the top, most of the charge lies between the spheres. In these runs HSE06's own gap is 0.47 eV. The electrons' permittivity ε∞, in the RPA on HSE06's orbitals, is 12.8 on the finest mesh, and 11.8 on the one before. The quasiparticles' weights Z are 0.78 at the top and 0.72 at the bottom.", "Convergence: meshes of 8, 16 and 25 k-points, with the screening and the empty bands cut off at 100 eV, put the two edge states 0.82 eV apart. Extrapolating the mesh changes that by +0.01 eV, and extrapolating the basis by −0.07 eV. These steps are numerical, and only their sum is G₀W₀'s gap. The basis's effect was found by G₀W₀ from r²SCAN+U on a coarse mesh, in the chemical cell with parallel spins, with cutoffs of up to 400 eV, and carried to these states by a fit on their orbitals. The gap's numerical error is about ±0.17 eV, mostly from the basis.", "With spin–orbit coupling and the spins along c, the gap is 0.46 eV. The shifts are those of like states in self-consistent r²SCAN+U, at the edges' k-points and others near them in energy. That run has a U of 4 eV, starts from the collinear filling of the d orbitals, and tries no other.", "The remaining notes are on the crystal's structure and ground state.", "Calculated moments can open a gap as narrow as this crystal's in one that is really a metal, as r²SCAN's do in TaSe₂, though a real gap may also be wider."]}, "run_times": {"this_property": ["Our DFT code, r²SCAN+rVV10 single point with band energies (8 atoms, 1,024 k-points, bands at 2 k-points, spin-polarised): 20 s on 16 vCPUs (AMD EPYC).", "Our DFT code, HSE06 single point with band energies (8 atoms, 49 k-points, bands at 6 k-points, spin-polarised): 39 s on 16 vCPUs (Intel Xeon 6975P-C).", "Our DFT code, PBEsol+U single point, 6 runs (8 atoms, 16 k-points, spin-polarised): 4 to 8 s each on 4 vCPUs, summing to 34 s.", "Our DFT code, PBEsol+U search for the lowest filling of the orbitals (8 atoms, 16 k-points, spin-polarised, light settings): 36 s on 4 vCPUs (Intel Xeon Platinum 8259CL).", "Our DFT code, HSE06 single point with band energies (8 atoms, 49 k-points, bands at 6 k-points, spin-polarised): 2.6 min on 16 vCPUs (AMD EPYC)."]}}